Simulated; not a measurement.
{"formula": "HfPt5Si", "space_group": "P4/mmm", "property": "optical response and colour of a metal", "method": {"name": "r²SCAN", "program": "dft", "known_error": "In our tests on 21 metals, its reflectance near 633 nm missed the measured one by 4 percentage points in the median, but by 19 to 28 in copper, TiN and AuAl₂, and in an earlier test by 38 in VN."}, "notes": ["The spectrum is that of independent particles, without local fields or spin–orbit coupling. The free electrons' damping isn't calculated, but taken as 0.1 eV. The transitions between bands are smeared by 0.1 eV, and their lifetimes, which would smooth peaks and dips, are left out.", "A reflectance is a flat surface's at normal incidence, and the colour is that of its mirror reflection in daylight. They and ε are means over polarisations. The film is free-standing and has that mean ε, and the sunlight is AM1.5G. The sphere is far smaller than the wavelength, and a value for a range is a mean over photon energy.", "The lowest plasmon is taken as the first energy at which ε₁ rises through zero with an ε₂ under 2, or under 5 if that zero is sharp. The strongest peak of energy loss can lie far higher. Over 8 eV ε₁ often grazes zero, so the plasmon can be many eV wide, and another zero could have counted. Its energy hasn't been tested against measurement."], "values": {"unscreened_plasma_energy_of_free_electrons_eV": 3.13, "least_unscreened_plasma_energy_over_polarisations_eV": 3.04, "polarisation_of_plasmon_and_onset": "none, as they are those of the mean ε", "lowest_plasmon_eV": 22.27, "interband_onset_eV": null, "reflectance_percent": {"450 nm": 62, "550 nm": 56, "633 nm": 59, "650 nm": 59}, "permittivity_at_633_nm": {"ε1": 16, "ε2": 38}, "interband_ε2": {"0.5 eV": 8.0, "0.75 eV": 12, "1 eV": 15, "1.25 eV": 17, "1.5 eV": 21, "2 eV": 36, "3 eV": 26, "5 eV": 10}, "colour_CIELAB": {"L*": 80, "a*": 4, "b*": -3, "C*": 5}, "sunlight_absorbed_by_an_opaque_piece_percent": 45, "daylight_through_a_10_nm_film_percent": 13, "width_of_hyperbolic_range_eV": 0.0, "absorption_of_a_small_sphere_in_water_um2_per_um3": {"400 to 700 nm": 7.5, "700 to 1350 nm": 2.1}, "mean_interband_ε2_from_800_to_2500_nm": 15}, "structure": {"cell": {"a": 3.998, "c": 6.92}, "sites": [["Hf", "1a", 0, 0, 0], ["Pt", "1c", 0.5, 0.5, 0], ["Pt", "4i", 0, 0.5, 0.2896], ["Si", "1d", 0.5, 0.5, 0.5]], "relaxed_in": "r²SCAN", "starting_structure": "a guess, made by putting other elements into another crystal's structure, and relaxing or resizing it with learned potentials"}, "ground_state": {"method": "r²SCAN", "program": "dft", "energy_above_hull_meV_per_atom": 0, "magnetic_order": "none"}, "notes_on_the_results": {"notes": ["The free electrons' plasma energy is 3.13 eV (3.0 across c and 3.3 along c). The mean ε₁ first rises through zero at 0.51 eV, but with an ε₂ of 15 that is too damped to count as a plasmon. The lowest zero that is sharp, or has little loss, is the plasmon at 22.27 eV.", "Up to 8 eV, the mean ε₂ of the transitions between bands has a local peak of 38 at 1.9 eV. It is already over 1 at 0.3 eV, the lowest energy that is looked at, so no onset is given. A clear window, in which it stays under 1 just above the plasmon, is looked for only where the plasmon lies under 5 eV.", "At 633 nm, depending on the polarisation, it reflects 58% across c and 62% along c, a contrast of 5 points by the unrounded values.", "The absorption of a small sphere of it in water has no strong, clear peak between 0.5 and 5 eV, but rises to 48 μm² per μm³ by 5 eV. The sphere's plasmon needs ε₁ near −3.5 and a small ε₂.", "From 4.59 eV to 5.31 eV, ε₁ is negative for one polarisation and positive for another, and that is the widest of several such stretches. But to count as hyperbolic it has to be larger in size than ε₂ in both, and no such range is 0.05 eV wide. Within that stretch it comes nearest at 5.08 eV, where ε is −2.5 + 9.7i across c and 2.4 + 9.8i along c."]}, "run_times": {"this_property": ["r²SCAN single point with independent-particle optics (7 atoms, 512 k-points, 125 bands, k·p interpolation between the k-points): 83 s on 4 vCPUs (AMD EPYC)."]}}